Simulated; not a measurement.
{"formula": "Mg5Pd4Ga", "space_group": "P4/mmm", "property": "Bader charges", "method": {"name": "r²SCAN, with Bader's analysis of the density", "program": "our DFT code", "known_error": "In our tests on over 100 crystals, our DFT code's and VASP's mean charges of an element differed by 0.01 e in the median, and by about 0.3 e at most, in perchlorates, where our DFT code's match a calculation with all the electrons."}, "notes": ["Sites are numbered by element in the order of the structure's list, and are given only where an element's atoms differ by 0.05 e or more.", "A Bader charge is not an oxidation state: in a salt it's usually smaller, and in an alloy it also counts how the atoms share the space.", "Our own script averages the atoms' charges, and gives any maximum of the density on a bond between two like atoms of a non-metal or metalloid to those atoms.", "Electrons between the atoms, as in an electride, count as an atom's unless the density has a maximum there."], "values": {"mean_charges_e": {"Mg": 1.58, "Pd": -1.66, "Ga": -1.26}, "charges_of_unlike_sites_e": {"Pd1": -1.59, "Pd2": -1.73}, "mean_basin_volumes_Å3": {"Mg": 5.7, "Pd": 26.6, "Ga": 27.2}}, "structure": {"cell": {"a": 3.195, "c": 15.846}, "sites": [["Mg", "1a", 0, 0, 0], ["Mg", "2g", 0, 0, 0.1953], ["Mg", "2g", 0, 0, 0.3894], ["Pd", "2h", 0.5, 0.5, 0.0972], ["Pd", "2h", 0.5, 0.5, 0.2942], ["Ga", "1d", 0.5, 0.5, 0.5]], "relaxed_in": "r²SCAN", "starting_structure": "a calculated one from the Alexandria database"}, "ground_state": {"method": "r²SCAN", "program": "our DFT code", "energy_above_hull_meV_per_atom": 35, "magnetic_order": "none"}, "run_times": {"this_property": ["Our DFT code, r²SCAN single point with Bader charges (10 atoms, 512 k-points): 21 s on 4 vCPUs (AMD EPYC)."]}}